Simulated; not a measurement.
{"formula": "Pb2In2Si2O9", "space_group": "Pna2_1", "property": "Bader charges", "method": {"name": "r²SCAN, with Bader's analysis of the density", "program": "our DFT code", "known_error": "In our tests on over 100 crystals, our DFT code's and VASP's mean charges of an element differed by 0.01 e in the median, and by about 0.3 e at most, in perchlorates, where our DFT code's match a calculation with all the electrons."}, "notes": ["Sites are numbered by element in the order of the structure's list, and are given only where an element's atoms differ by 0.05 e or more.", "A Bader charge is not an oxidation state: in a salt it's usually smaller, and in an alloy it also counts how the atoms share the space.", "Our own script averages the atoms' charges, and gives any maximum of the density on a bond between two like atoms of a non-metal or metalloid to those atoms.", "The values leave out spin–orbit coupling.", "The remaining notes are on the crystal's structure and ground state.", "The gap in r²SCAN is typically 20 to 30% too narrow, by our tests.", "With spin–orbit coupling a gap in r²SCAN is usually too narrow, so it needn't be nearer the real one than the gap without."], "caution": "The crystal's structure or ground state is in some doubt; see the notes after the results.", "structure": {"cell": {"a": 10.55, "b": 11.437, "c": 7.131}, "sites": [["Pb", "4a", 0.047, 0.0653, 0], ["Pb", "4a", 0.049, 0.5494, 0.5045], ["In", "4a", 0.0007, 0.7511, 0.9361], ["In", "4a", 0.2494, 0.089, 0.4531], ["Si", "4a", 0.2447, 0.3295, 0.1425], ["Si", "4a", 0.2486, 0.3399, 0.7157], ["O", "4a", 0.0668, 0.0955, 0.5606], ["O", "4a", 0.0681, 0.5889, 0.8374], ["O", "4a", 0.1067, 0.8431, 0.7051], ["O", "4a", 0.1092, 0.3647, 0.6243], ["O", "4a", 0.1733, 0.7438, 0.0959], ["O", "4a", 0.1691, 0.2296, 0.261], ["O", "4a", 0.1725, 0.456, 0.1436], ["O", "4a", 0.1769, 0.9646, 0.2386], ["O", "4a", 0.2355, 0.2818, 0.9251]], "relaxed_in": "r²SCAN", "starting_structure": "a measured one from the Crystallography Open Database"}, "values": {"mean_charges_e": {"Pb": 1.42, "In": 2.0, "Si": 3.31, "O": -1.49}, "charges_of_unlike_sites_e": {"O1": -1.26, "O2": -1.27, "O3": -1.54, "O4": -1.53, "O5": -1.54, "O6": -1.54, "O7": -1.53, "O8": -1.54, "O9": -1.7}, "mean_basin_volumes_Å3": {"Pb": 25.2, "In": 11.7, "Si": 2.8, "O": 15.1}}, "ground_state": {"method": "r²SCAN", "program": "our DFT code", "energy_above_hull_meV_per_atom": 0, "magnetic_order": "none"}, "notes_on_the_results": {"notes": ["The remaining notes are on the crystal's structure and ground state.", "The ground state's band edges weren't searched for again with spin–orbit coupling, so its gap with that may be too wide."]}, "run_times": {"this_property": ["Our DFT code, r²SCAN single point with Bader charges (60 atoms, 54 k-points): 66 s on 16 vCPUs (AMD EPYC)."]}}